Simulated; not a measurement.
{"case": "O as an interstitial at the interface of Si on Si₀.₇₅Ge₀.₂₅(001)", "method": "The results below are calculated by density functional theory, and not measured. Each follows the name of its functional. The learned potential PET-MAD relaxed 172 starting structures. From its lowest, the roomiest holes and displacements of the best, r²SCAN in our DFT code (PAW, 500 eV, Gaussian smearing of 0.1 eV) relaxed 32 to 0.02 eV/Å on a shifted 3×3 k-mesh, and gave the listed sites' values on 7×7. The cell keeps the clean superlattice's size. HSE06, also in our DFT code, ran on the whole cell at r²SCAN's structures. Its value is its difference from r²SCAN on 3×3, added to r²SCAN's. Taking that on 2×2 instead moves the energies and shifts that are given by up to 0.01 eV. Band edges are the bulk crystal's in the same functional, placed in the cell by the potential at its atoms. For the lower density, only each region's lowest site, and any undistorted rival of a distorted one, were relaxed again by r²SCAN in a wider cell, with spin where they had it and values on 4×4. The meshes leave a change of under about 0.03 eV between the densities unresolved. A site has spin only where a moment is given. Nothing has spin–orbit coupling.", "check_against_measurements": "Eight partition energies, of B, P and As between Si or Ge and SiGe and of Be and Zn at junctions on GaAs and InP, were compared with values worked out from measured concentrations, after scaling to the measured alloy where that differed. r²SCAN had the preferred side right in all eight and missed them by 0.05 eV (root mean square), and HSE06 by 0.07 eV, against 0.12 eV for guessing no preference. Arsenic was tested only against Ge, and the values on Si are means over two ordered alloys, of which that with 25% Ge gave P no preference. No measurement tested the segregation energies to the interface itself, the shifts, the offsets, any interstitial, any other dopant or host, or any other sort of junction.", "numerical_checks": "In 13 cases at such junctions, r²SCAN single points in VASP came within 0.02 eV of our DFT code's for one segregation energy each and any shift, and a finer k-mesh moved those by up to 0.02 eV. A longer search found no lower site for that energy. In eight more, with Li, Na, Cu, Br, Tl, Pb, Sc and Cd, r²SCAN in VASP came within 0.03 eV.", "limits": "This is one ordered interface at 0 K, with one dopant atom in each cell. It has no steps, dislocations, vacancies, clusters or second phases, which can dominate a real sample, and nothing tests whether so much of the dopant would dissolve.", "interface": "Calculated figures here are r²SCAN's, unless another method is named. The cell is a coherent (001) superlattice of 27 Å of Si₀.₇₅Ge₀.₂₅ and 27 Å of Si, in the diamond structure, at r²SCAN's lattice constant of Si₀.₇₅Ge₀.₂₅ (a = 5.495 Å). The Si is stretched by 0.9% in the plane. The Si₀.₇₅Ge₀.₂₅ is an ordered stand-in for the random alloy, in which every atom has one Ge and three Si neighbours. Its planes come in pairs, alternately of pure Si and half Ge, and it ends at both faces in one plane of pure Si. The atoms and the period were relaxed in r²SCAN from the ideal lattice's sites. No intermixed or stepped interface was tried, and there are no dislocations.", "definitions": "The segregation energy is that of the cell with O on the lowest site found at the interface, less that with it on the lowest found in one side's interior, both as an interstitial. It is negative where the dopant prefers the interface, which reaches from about 2.8 Å under the boundary to 2.7 Å over it. The boundary is the height at which Si₀.₇₅Ge₀.₂₅, below, meets Si. The energies in sites count from that lowest site at the interface. Every cell is neutral and has one dopant, so in an interior too the dopants form a sheet. Its carriers can pass to the other side, 1 to 2 nm away, so that reference isn't a bulk crystal's at a set Fermi level. The shift is the rise that the dopant gives to the bands of Si against those of Si₀.₇₅Ge₀.₂₅, from the electrostatic potential at each side's deep atoms, followed along its slope to the boundary. Only one of the cell's two interfaces is doped. An offset is the edge of Si less that of Si₀.₇₅Ge₀.₂₅. O was also tried in place of Ge or Si, with DFT only where the potential put that near the lowest. Sites that replace different atoms are compared at the chemical potentials that the crystals Si₃Ge and Si set.", "warnings": ["The alloy is one ordered arrangement. In r²SCAN two such alloys on Si departed from a steady trend with Ge by about 0.1 eV in the conduction offset and 0.06 eV in donors' energies, so smaller values needn't have a random alloy's sign.", "Some of these results are doubtful; see the notes after them."], "dopant_density_in_1e14_per_cm2": 1.66, "segregation_energy_eV": {"from the interior of Si₀.₇₅Ge₀.₂₅": {"r2SCAN": 0.02, "HSE06": 0.01}, "from the interior of Si": {"r2SCAN": -0.03, "HSE06": -0.03}}, "band_offset_shift_eV": {"r2SCAN": -0.06, "HSE06": -0.07}, "lowest_site_at_the_interface": {"relaxed_in": "r2SCAN", "place": "the interface", "sort": "as an interstitial", "height_over_the_boundary_A": -0.4, "neighbours": "2 Si at 1.62 to 1.63 Å"}, "partition_energy_eV": {"inside Si less inside Si₀.₇₅Ge₀.₂₅": {"r2SCAN": 0.05, "HSE06": 0.05}}, "band_offsets_eV": {"r2SCAN": {"clean": {"valence": -0.06, "conduction": -0.06}, "doped": {"valence": -0.12, "conduction": -0.12}}, "HSE06": {"clean": {"valence": -0.09, "conduction": -0.06}, "doped": {"valence": -0.16, "conduction": -0.13}}}, "at_a_lower_density_in_r2SCAN": {"dopant_density_in_1e14_per_cm2": 0.83, "segregation_energy_eV": {"from the interior of Si₀.₇₅Ge₀.₂₅": 0.01, "from the interior of Si": -0.05}, "band_offset_shift_eV": 0.0, "neighbours_at_the_interface": "2 Si at 1.62 Å"}, "sites": [{"relaxed_in": "r2SCAN", "place": "the interior of Si₀.₇₅Ge₀.₂₅", "sort": "as an interstitial", "height_over_the_boundary_A": -16.9, "neighbours": "2 Si at 1.62 Å", "counts_as_the_interface": false, "energy_eV": {"r2SCAN": -0.02, "HSE06": -0.01}}, {"relaxed_in": "r2SCAN", "place": "the interior of Si₀.₇₅Ge₀.₂₅", "sort": "as an interstitial", "height_over_the_boundary_A": -16.1, "neighbours": "2 Si at 1.62 Å", "counts_as_the_interface": false, "energy_eV": {"r2SCAN": -0.01}}, {"relaxed_in": "r2SCAN", "place": "the interface", "sort": "as an interstitial", "height_over_the_boundary_A": -0.4, "neighbours": "2 Si at 1.62 to 1.63 Å", "counts_as_the_interface": true, "energy_eV": {"r2SCAN": 0.0, "HSE06": 0.0}, "band_offset_shift_eV": {"r2SCAN": -0.06, "HSE06": -0.07}}, {"relaxed_in": "r2SCAN", "place": "the interface", "sort": "as an interstitial", "height_over_the_boundary_A": 0.4, "neighbours": "2 Si at 1.62 Å", "counts_as_the_interface": true, "energy_eV": {"r2SCAN": 0.0, "HSE06": 0.0}, "band_offset_shift_eV": {"r2SCAN": 0.06, "HSE06": 0.07}}, {"relaxed_in": "r2SCAN", "place": "the interface", "sort": "as an interstitial", "height_over_the_boundary_A": 0.9, "neighbours": "2 Si at 1.62 Å", "counts_as_the_interface": true, "energy_eV": {"r2SCAN": 0.0}, "band_offset_shift_eV": {"r2SCAN": -0.06}}, {"relaxed_in": "r2SCAN", "place": "the interface", "sort": "as an interstitial", "height_over_the_boundary_A": 2.3, "neighbours": "2 Si at 1.62 Å", "counts_as_the_interface": true, "energy_eV": {"r2SCAN": 0.02}, "band_offset_shift_eV": {"r2SCAN": -0.06}}, {"relaxed_in": "r2SCAN", "place": "the interior of Si", "sort": "as an interstitial", "height_over_the_boundary_A": 14.5, "neighbours": "2 Si at 1.62 Å", "counts_as_the_interface": false, "energy_eV": {"r2SCAN": 0.03, "HSE06": 0.03}}], "change_in_an_electrons_potential_energy": {"about": "In r²SCAN, with the dopant on that lowest site: the median over the other atoms in slices of 4 Å, against the deep atoms of Si₀.₇₅Ge₀.₂₅.", "height_over_the_boundary_A": [-25, -22, -19, -14, -10, -6, -2, 2, 6, 10, 14, 18, 22, 26], "eV": [-0.01, -0.01, 0.0, 0.0, 0.0, -0.01, -0.03, -0.06, -0.04, -0.03, -0.03, -0.02, -0.02, -0.01]}, "structures": {"about": "Cartesian positions in Å, both relaxed in r²SCAN. The doped one has the lowest site at the interface, and began from PET-MAD's relaxed structure. Atoms count from 1.", "cell": [[7.7711, 0.0, 0.0], [0.0, 7.7711, 0.0], [0.0, 0.0, 54.504]], "boundary_z": 27.49, "clean": ["Si 3.889 1.916 0.688", "Si 0.004 5.802 0.689", "Si 3.889 5.855 0.688", "Si 0.003 1.969 0.688", "Ge -0.028 0.000 2.053", "Ge 3.858 3.886 2.053", "Si 3.914 0.000 2.068", "Si 0.029 3.886 2.067", "Ge 1.962 0.000 3.456", "Ge 5.848 3.885 3.457", "Si 5.813 0.000 3.469", "Si 1.928 3.885 3.469", "Si 1.944 1.959 4.836", "Si 5.830 5.844 4.836", "Si 1.944 5.811 4.836", "Si 5.830 1.926 4.836", "Si 3.887 1.922 6.182", "Si 0.001 5.807 6.182", "Si 3.887 5.848 6.182", "Si 0.001 1.963 6.182", "Ge -0.022 -0.001 7.554", "Ge 3.863 3.885 7.553", "Si 3.906 0.000 7.556", "Si 0.021 3.885 7.557", "Ge 1.964 0.000 8.957", "Ge 5.849 3.885 8.956", "Si 5.809 -0.001 8.958", "Si 1.924 3.885 8.958", "Si 1.942 1.961 10.330", "Si 5.828 5.847 10.330", "Si 1.942 5.809 10.330", "Si 5.828 1.923 10.330", "Si 3.885 1.923 11.676", "Si -0.001 5.808 11.676", "Si 3.885 5.848 11.676", "Si -0.001 1.962 11.676", "Ge -0.023 -0.001 13.049", "Ge 3.862 3.885 13.049", "Si 3.903 0.000 13.050", "Si 0.018 3.885 13.050", "Ge 1.962 0.001 14.452", "Ge 5.848 3.886 14.452", "Si 5.807 0.000 14.451", "Si 1.921 3.886 14.451", "Si 1.941 1.963 15.825", "Si 5.825 5.848 15.825", "Si 1.940 5.809 15.825", "Si 5.826 1.924 15.824", "Si 3.883 1.924 17.171", "Si -0.003 5.810 17.170", "Si 3.883 5.848 17.171", "Si -0.003 1.963 17.170", "Ge -0.023 0.000 18.544", "Ge 3.862 3.886 18.544", "Si 3.902 0.001 18.543", "Si 0.016 3.886 18.543", "Ge 1.963 0.001 19.948", "Ge 5.847 3.886 19.947", "Si 5.805 0.001 19.944", "Si 1.919 3.886 19.944", "Si 1.940 1.965 21.319", "Si 5.826 5.849 21.319", "Si 1.940 5.808 21.319", "Si 5.825 1.923 21.319", "Si 3.882 1.927 22.665", "Si -0.003 5.813 22.665", "Si 3.882 5.846 22.665", "Si -0.003 1.960 22.665", "Ge -0.020 0.001 24.044", "Ge 3.865 3.887 24.044", "Si 3.900 0.001 24.032", "Si 0.014 3.886 24.032", "Ge 1.969 0.000 25.447", "Ge 5.855 3.885 25.448", "Si 5.799 0.000 25.433", "Si 1.913 3.886 25.433", "Si 1.939 1.969 26.813", "Si 5.825 5.856 26.812", "Si 1.939 5.802 26.813", "Si 5.825 1.916 26.813", "Si 3.882 1.950 28.161", "Si -0.003 5.835 28.162", "Si 3.882 5.821 28.161", "Si -0.003 1.936 28.161", "Si 0.005 0.000 29.520", "Si 3.891 3.885 29.520", "Si 3.876 0.000 29.507", "Si -0.009 3.886 29.508", "Si 1.943 0.000 30.871", "Si 5.829 3.885 30.871", "Si 5.824 0.000 30.859", "Si 1.938 3.885 30.859", "Si 1.941 1.946 32.217", "Si 5.827 5.831 32.217", "Si 1.941 5.825 32.217", "Si 5.827 1.940 32.217", "Si 3.884 1.944 33.569", "Si -0.001 5.829 33.568", "Si 3.884 5.827 33.568", "Si -0.002 1.942 33.569", "Si 0.000 0.000 34.921", "Si 3.885 3.886 34.921", "Si 3.883 0.000 34.919", "Si -0.002 3.886 34.919", "Si 1.942 0.000 36.273", "Si 5.828 3.885 36.273", "Si 5.827 0.000 36.271", "Si 1.941 3.885 36.271", "Si 1.942 1.943 37.624", "Si 5.827 5.829 37.623", "Si 1.942 5.828 37.623", "Si 5.827 1.942 37.623", "Si 3.885 1.943 38.975", "Si -0.001 5.828 38.975", "Si 3.885 5.828 38.975", "Si -0.001 1.943 38.975", "Si 0.000 0.000 40.326", "Si 3.885 3.885 40.327", "Si 3.885 0.000 40.327", "Si -0.001 3.886 40.327", "Si 1.942 0.000 41.678", "Si 5.828 3.886 41.678", "Si 5.828 0.000 41.678", "Si 1.943 3.886 41.678", "Si 1.943 1.943 43.030", "Si 5.828 5.828 43.030", "Si 1.943 5.829 43.030", "Si 5.828 1.943 43.030", "Si 3.886 1.943 44.381", "Si 0.000 5.828 44.381", "Si 3.886 5.829 44.381", "Si 0.000 1.943 44.382", "Si 0.000 0.000 45.732", "Si 3.886 3.886 45.732", "Si 3.886 0.000 45.734", "Si 0.001 3.886 45.734", "Si 1.942 0.001 47.084", "Si 5.828 3.886 47.084", "Si 5.830 0.001 47.085", "Si 1.945 3.886 47.086", "Si 1.944 1.942 48.437", "Si 5.829 5.828 48.436", "Si 1.944 5.830 48.436", "Si 5.829 1.944 48.436", "Si 3.887 1.941 49.788", "Si 0.001 5.826 49.788", "Si 3.887 5.831 49.788", "Si 0.001 1.946 49.788", "Si -0.001 0.001 51.133", "Si 3.885 3.886 51.133", "Si 3.890 0.000 51.146", "Si 0.004 3.886 51.146", "Si 1.938 0.000 52.485", "Si 5.823 3.886 52.485", "Si 5.837 0.000 52.498", "Si 1.952 3.886 52.497", "Si 1.946 1.936 53.843", "Si 5.832 5.821 53.844", "Si 1.946 5.836 53.843", "Si 5.831 1.950 53.844"], "doped": ["Si 3.890 1.923 0.716", "Si 0.004 5.808 0.716", "Si 3.890 5.861 0.716", "Si 0.004 1.976 0.716", "Ge -0.034 0.006 2.078", "Ge 3.851 3.892 2.079", "Si 3.908 0.006 2.093", "Si 0.022 3.892 2.092", "Ge 1.953 0.007 3.478", "Ge 5.839 3.892 3.479", "Si 5.804 0.007 3.492", "Si 1.918 3.892 3.491", "Si 1.927 1.966 4.855", "Si 5.812 5.851 4.856", "Si 1.927 5.819 4.855", "Si 5.813 1.933 4.855", "Si 3.866 1.929 6.198", "Si -0.019 5.815 6.199", "Si 3.867 5.855 6.199", "Si -0.019 1.970 6.199", "Ge -0.050 0.007 7.568", "Ge 3.835 3.892 7.567", "Si 3.878 0.007 7.569", "Si -0.006 3.892 7.571", "Ge 1.934 0.007 8.968", "Ge 5.818 3.892 8.967", "Si 5.778 0.008 8.968", "Si 1.894 3.892 8.970", "Si 1.905 1.969 10.340", "Si 5.788 5.855 10.337", "Si 1.905 5.817 10.339", "Si 5.789 1.931 10.338", "Si 3.845 1.931 11.684", "Si -0.043 5.817 11.679", "Si 3.845 5.855 11.683", "Si -0.042 1.969 11.681", "Ge -0.073 0.006 13.050", "Ge 3.815 3.893 13.054", "Si 3.857 0.007 13.056", "Si -0.032 3.895 13.049", "Ge 1.909 0.006 14.450", "Ge 5.800 3.894 14.455", "Si 5.758 0.007 14.455", "Si 1.867 3.896 14.447", "Si 1.875 1.971 15.813", "Si 5.770 5.855 15.827", "Si 1.879 5.816 15.821", "Si 5.771 1.932 15.825", "Si 3.813 1.934 17.150", "Si -0.060 5.817 17.174", "Si 3.819 5.854 17.163", "Si -0.059 1.970 17.173", "Ge -0.088 0.008 18.546", "Ge 3.787 3.887 18.527", "Si 3.823 0.016 18.519", "Si -0.047 3.893 18.548", "Ge 1.901 0.008 19.949", "Ge 5.766 3.885 19.927", "Si 5.716 0.020 19.914", "Si 1.860 3.892 19.949", "Si 1.875 1.969 21.326", "Si 5.707 5.864 21.263", "Si 1.879 5.817 21.324", "Si 5.744 1.928 21.307", "Si 3.817 1.931 22.680", "Si -0.128 5.832 22.569", "Si 3.823 5.852 22.693", "Si -0.085 1.965 22.648", "Ge -0.136 -0.029 23.984", "Ge 3.785 3.880 24.076", "Si 3.837 0.015 24.068", "Si -0.142 3.941 23.943", "Ge 1.836 -0.051 25.384", "Ge 5.797 3.870 25.486", "Si 5.760 0.001 25.474", "Si 1.732 3.963 25.319", "Si 1.692 1.996 26.574", "Si 5.831 5.847 26.842", "Si 1.917 5.792 26.821", "Si 6.020 1.902 26.870", "Si 4.259 1.965 28.370", "Si 0.011 5.832 28.198", "Si 3.897 5.805 28.186", "Si 0.112 1.933 28.248", "Si 0.079 -0.018 29.576", "Si 4.018 3.927 29.642", "Si 3.961 -0.037 29.584", "Si 0.076 3.900 29.567", "Si 2.018 -0.005 30.932", "Si 5.947 3.921 30.980", "Si 5.911 -0.012 30.937", "Si 2.026 3.890 30.923", "Si 2.010 1.945 32.275", "Si 5.935 5.849 32.326", "Si 2.024 5.828 32.286", "Si 5.900 1.944 32.280", "Si 3.953 1.947 33.627", "Si 0.098 5.840 33.662", "Si 3.965 5.833 33.639", "Si 0.071 1.943 33.633", "Si 0.079 0.012 34.999", "Si 3.955 3.887 34.983", "Si 3.954 0.007 34.984", "Si 0.072 3.885 34.989", "Si 2.017 0.010 36.345", "Si 5.895 3.888 36.334", "Si 5.896 0.006 36.335", "Si 2.013 3.887 36.337", "Si 2.009 1.950 37.693", "Si 5.889 5.832 37.682", "Si 2.005 5.832 37.684", "Si 5.890 1.947 37.686", "Si 3.949 1.949 39.040", "Si 0.059 5.833 39.032", "Si 3.945 5.832 39.034", "Si 0.060 1.948 39.035", "Si 0.053 0.004 40.383", "Si 3.940 3.892 40.386", "Si 3.939 0.004 40.385", "Si 0.053 3.891 40.384", "Si 1.993 0.004 41.732", "Si 5.880 3.892 41.735", "Si 5.880 0.004 41.733", "Si 1.994 3.891 41.733", "Si 1.987 1.947 43.081", "Si 5.873 5.834 43.084", "Si 1.987 5.834 43.082", "Si 5.873 1.948 43.082", "Si 3.927 1.948 44.430", "Si 0.042 5.833 44.432", "Si 3.927 5.834 44.431", "Si 0.042 1.948 44.431", "Si 0.035 0.006 45.780", "Si 3.920 3.891 45.779", "Si 3.921 0.006 45.781", "Si 0.035 3.891 45.781", "Si 1.974 0.006 47.128", "Si 5.860 3.891 47.128", "Si 5.862 0.006 47.130", "Si 1.976 3.891 47.130", "Si 1.968 1.947 48.478", "Si 5.854 5.833 48.478", "Si 1.968 5.835 48.478", "Si 5.854 1.950 48.478", "Si 3.909 1.946 49.827", "Si 0.023 5.832 49.827", "Si 3.909 5.837 49.827", "Si 0.023 1.951 49.827", "Si 0.013 0.006 51.169", "Si 3.899 3.892 51.170", "Si 3.904 0.006 51.182", "Si 0.019 3.892 51.182", "Si 1.949 0.006 52.518", "Si 5.835 3.892 52.518", "Si 5.849 0.006 52.531", "Si 1.963 3.892 52.531", "Si 1.950 1.942 53.874", "Si 5.835 5.827 53.874", "Si 1.950 5.842 53.874", "Si 5.835 1.956 53.874", "O 3.190 2.170 27.163"]}, "notes_on_the_results": {"warnings": ["In r²SCAN a site at the interface is only 0.00 eV over the interface's lowest and gives a shift of +0.06 eV, so the shift hangs on which is taken.", "The lowest site is interstitial or distorted, so its shift may be mostly its own dipole's, which a like site that points the other way would reverse."]}, "run_times": ["r²SCAN relaxation in our DFT code, 37 runs (160 to 321 atoms): 93 to 749 s each on 16 vCPUs (AMD EPYC, Intel Xeon).", "search of the dopant's sites with the learned potential PET-MAD (160 atoms): 702 s on 16 vCPUs (AMD EPYC).", "r²SCAN single point in our DFT code, 18 runs (160 to 161 atoms): 31 to 483 s each on 16 vCPUs (AMD EPYC).", "HSE06 single point in our DFT code, 5 runs (160 to 161 atoms): 124 to 141 s each on 32 vCPUs (AMD EPYC).", "HSE06 single point in our DFT code, 5 runs (160 to 161 atoms): 113 to 136 s each on 16 vCPUs (AMD EPYC).", "r²SCAN single point in our DFT code, 4 runs (320 to 321 atoms): 146 to 309 s each on 32 vCPUs (AMD EPYC).", "r²SCAN band edges of a bulk crystal in our DFT code, 4 runs (2 to 8 atoms): 5 to 10 s each on 16 vCPUs (AMD EPYC).", "HSE06 band edges of a bulk crystal in our DFT code, 2 runs (2 to 8 atoms): 11 to 12 s each on 16 vCPUs (AMD EPYC)."]}